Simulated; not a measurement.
{"property": "XPS core-level shifts at a defect", "host": "β-Si₃N₄", "formula": "Si3N4", "space_group": "P6_3/m", "defect": "C on a site of N next to an interstitial H", "symbol": "C_N–H_i(0)", "charge": 0, "series": ["Core-level shifts of C in β-Si₃N₄", "Core-level shifts of the host's atoms around a guest on a site of N next to an interstitial H in β-Si₃N₄"], "method": "Every value is calculated by DFT, and not measured, in the plane-wave PAW program VASP 6.6.1. The cell has 168 sites, on a lattice from r²SCAN in our DFT code, with one mean-value k-point, a cutoff of 410 eV and the PAW files C, H, N and Si_GW. The start is the lowest state of this charge in an earlier search of many sites, shapes and spins, in r²SCAN and HSE06. Its relaxation is in the meta-GGA r²SCAN, as a closed shell. That state's bonds, charges and core levels are used to choose at most three atoms, within 5.5 Å of the defect. On that structure, r²SCAN, the screened hybrid HSE06 and the GGA PBEsol give each one's binding energy as the difference of two total energies (ΔSCF), without and with a whole core hole. Its electron leaves the cell, the valence electrons relax, and the atoms and the other core electrons are held. The hole has no spin, and there is no spin–orbit coupling. Such an energy holds a constant of the PAW file, so only its shift is given, from a reference in the same supercell. Our own code aligns each cell with the perfect one by its far atoms' core levels, and takes out the potential of a charged defect's images, as Kumagai and Oba's point charges (Phys. Rev. B 89, 195205) in the crystal's calculated static permittivity. Bader charges are from critic2, with the smooth valence density summed in the whole density's basins, so they can differ from all-electron ones. The warm-ups start from neutral atoms' density, which in a charged cell draws a harmless warning from VASP's mixer (BRMIX).", "definitions": "A positive shift is to a higher binding energy. It's that between two peaks of one sample, with one Fermi level, in the limit of few defects. A defect that moves the Fermi level also moves all the peaks together, which isn't counted. A charged defect's own potential is counted, with no screening by free carriers or by a nearby defect of the other sign. The initial-state part is from the Kohn–Sham core level in the ground state, and the screening part is the rest, which is negative where the electrons screen the hole better than at the reference. The final state is the one that an SCF with a closed shell reached, and there are no satellites, widths or intensities. Few atoms lie beside a dilute defect, so a shift doesn't show that its peak could be seen. A small v is a vacancy.", "lab_check": "This method missed its lab check, whose mark was a mean miss of 25%. On 36 shifts of a host's atom with one or two known bonds changed, r²SCAN's mean miss was 0.63 eV, or 56% of the measured shifts' mean size (59% in HSE06 and 52% in PBEsol). Of the 34 that were measured at 0.3 eV or more, it gave 33 the right sign and 1 almost no shift, but it gave the smaller shift of Si–H in silicon the wrong sign. All are lines of O, C, Si, Ge or As, so no metal's line was checked, and none was measured at a lone defect in a bulk crystal. They are of the same bond at a surface, at an interface or in a film, where its strain, screening and charge differ. Our shift was too large in 13 of the 14 where our defect was charged (mostly O–H), and too small in 15 of the 22 where it was neutral. On 6 shifts between two forms of a guest, mostly in heavily doped or implanted samples, r²SCAN's mean miss was 2.55 eV (89%), with every sign right. Most of that miss is from two shifts in SiO₂ between forms of opposite charge, which it made about 2.5 times too large.", "known_error": "In our tests in r²SCAN, a cell about twice as large moved 35 shifts at 16 charged defects by a mean 0.02 eV (1.5% of their mean size) and at most 0.08, and 12 shifts at 6 neutral ones by a mean 0.04 eV (6%) and at most 0.15, at a deep defect in silicon. A cutoff of 600 eV with harder PAW files for the light elements moved 20 shifts by a mean 0.01 eV (0.7%). Like atoms' core levels in the perfect cells differ by up to 0.04 eV, and mostly by under 0.01, so a shift of under 0.1 eV means little. Searching 61 defects again, with three times the random moves, found a lower state at 7 of their 183 stable charges (4%).", "notes": ["H has no core level.", "In our tests on a few gas molecules, the frozen core of this PAW file for Si made Si 2p shifts about 10% larger than all-electron ΔSCF's in PySCF with bonds to F or Cl, and about 20% with bonds to O."], "lines": [{"line": "C 1s", "atom": "C1", "which": "the defect's own C", "neighbours_in_r²SCAN": "1 H at 1.11 Å and 3 Si at 1.82 Å", "Bader_charge_in_r²SCAN_e": -2.15, "against": "the line of C_Si(0) in the same crystal", "shift_eV": {"r²SCAN": -6.3, "HSE06": -6.44, "PBEsol": -6.03}, "agreement_between_methods": "The three methods agree on the sign. They span 0.41 eV, or 7% of their mean size.", "parts_in_r²SCAN_eV": {"initial_state": -6.4, "screening": 0.1}, "alignment_and_images_included_in_r²SCAN_eV": 0.1, "reference_sites_in_r²SCAN": [{"neighbours": "4 N at 1.52 to 1.54 Å", "Bader_charge_e": 1.2}]}, {"line": "Si 2p", "atom": "Si5", "which": "the Si whose bonds the defect changes most, or one of several such, which is on or near a site of its own, 1.8 Å from the nearest part of the defect", "neighbours_in_r²SCAN": "3 N at 1.73 to 1.74 Å and 1 C at 1.82 Å", "Bader_charge_in_r²SCAN_e": 3.02, "against": "the line of Si in the perfect crystal", "shift_eV": {"r²SCAN": -0.45, "HSE06": -0.44, "PBEsol": -0.42}, "agreement_between_methods": "The three methods agree on the sign. They span 0.03 eV, or 7% of their mean size.", "parts_in_r²SCAN_eV": {"initial_state": -0.36, "screening": -0.09}, "alignment_and_images_included_in_r²SCAN_eV": 0.02, "reference_sites_in_r²SCAN": [{"neighbours": "4 N at 1.73 to 1.74 Å", "Bader_charge_e": 3.08}]}, {"line": "N 1s", "atom": "N6", "which": "of the N at and around the defect, the one with the largest initial-state shift, which is on or near a site of its own, 2.5 Å from the nearest part of the defect", "neighbours_in_r²SCAN": "3 Si at 1.72 to 1.74 Å", "Bader_charge_in_r²SCAN_e": -2.31, "against": "the line of N on the same kind of site in the perfect crystal", "shift_eV": {"r²SCAN": -0.11, "HSE06": -0.1, "PBEsol": -0.09}, "shift_from_the_mean_line_of_all_its_sites_eV": {"r²SCAN": -0.01, "HSE06": 0.0, "PBEsol": 0.0}, "agreement_between_methods": "The three methods don't settle the sign, as at least one is within 0.1 eV of zero. They span 0.02 eV.", "parts_in_r²SCAN_eV": {"initial_state": -0.09, "screening": -0.02}, "alignment_and_images_included_in_r²SCAN_eV": 0.02, "reference_sites_in_r²SCAN": [{"is_this_atom's": true, "share": 0.75, "neighbours": "3 Si at 1.73 to 1.74 Å", "Bader_charge_e": -2.31, "shift_from_the_mean_eV": 0.1}, {"share": 0.25, "neighbours": "3 Si at 1.73 Å", "Bader_charge_e": -2.31, "shift_from_the_mean_eV": -0.3}]}], "structure_in_r²SCAN": {"shape": "One C lies on a 3-fold site of N, with 1 H at 1.11 Å and 3 Si at 1.82 Å. One H lies between the sites, with 1 C at 1.11 Å, 3 Si at 2.14 to 2.27 Å and 2 N at 2.54 Å. Those two atoms are 1.11 Å apart. The site of N that holds C is of kind 1 of 2, which has 3 Si at 1.73 to 1.74 Å in the perfect crystal.", "largest_force_eV_per_Å": 0.03, "triplet_above_the_closed_shell_at_this_structure_and_k_point_eV": 5.35, "nearest_and_most_shifted_atoms": {"columns": "atom, x, y and z (Å from the defect's middle), Bader charge (e), and initial-state shift (eV; C 1s, N 1s and Si 2p) from its own site in the perfect crystal, or for one of the defect's own atoms from its reference", "rows": ["C1 -0.287 -0.474 0.000 -2.15 -6.40", "H2 0.287 0.474 0.000 +0.03 –", "Si3 1.250 -1.441 0.001 +3.03 -0.32", "Si4 -1.276 -0.185 1.504 +3.02 -0.36", "Si5 -1.276 -0.185 -1.503 +3.02 -0.36", "N6 -1.490 1.541 -1.475 -2.31 -0.09", "N7 -1.489 1.541 1.477 -2.31 -0.09", "N8 2.033 -0.916 -1.470 -2.31 -0.09", "N9 2.032 -0.917 1.472 -2.31 -0.09", "Si10 -1.497 2.467 0.001 +3.08 +0.04", "N11 0.971 -3.131 0.003 -2.32 +0.01", "N12 -0.412 -0.643 2.941 -2.32 -0.05", "N13 -0.413 -0.642 -2.940 -2.32 -0.05", "N14 -2.856 -0.886 1.465 -2.31 +0.02", "N15 -2.856 -0.887 -1.465 -2.31 +0.02", "N16 -0.071 3.465 0.000 -2.31 +0.08", "N17 -1.462 -3.288 -1.445 -2.31 +0.09", "N18 -1.462 -3.288 1.447 -2.31 +0.09"]}, "references": {"C_Si(0)": "One C lies on a 4-fold site of Si, with 4 N at 1.52 to 1.54 Å."}, "primitive_cell_Å": ["0.0000 0.0000 -2.9061", "3.8027 -6.5865 0.0000", "-7.6055 0.0000 0.0000"], "supercell_matrix": [[0, 2, 1], [0, 1, -1], [-4, -1, 0]], "nearest_image_Å": 13.2}, "run_times": ["r²SCAN relaxation in VASP, with core levels and a triplet's single point (169 atoms): 446 s on 16 vCPUs (AMD EPYC).", "r²SCAN relaxation of the perfect cell in VASP, with core levels and Bader charges (168 atoms): 447 s on 16 vCPUs (AMD EPYC).", "r²SCAN relaxation in VASP, with core levels, a triplet's single point and Bader charges (168 atoms): 821 s on 16 vCPUs (AMD EPYC).", "r²SCAN single point in VASP, and its Bader charges in critic2, 3 runs (168 to 169 atoms): 226 to 276 s each on 16 vCPUs (AMD EPYC, Intel Xeon).", "r²SCAN single points without a core hole and with each, in VASP, from a semilocal warm-up, 4 runs (168 to 169 atoms): 382 to 884 s each on 16 vCPUs (AMD EPYC, Intel Xeon).", "HSE06 single point without a core hole, in VASP, from a semilocal warm-up, 3 runs (168 to 169 atoms): 684 to 1,144 s each on 16 vCPUs (AMD EPYC, Intel Xeon).", "HSE06 single point with a core hole, in VASP, from a semilocal warm-up, 7 runs (168 to 169 atoms): 657 to 1,238 s each on 16 vCPUs (AMD EPYC, Intel Xeon).", "PBEsol single points without a core hole and with each, in VASP, from a semilocal warm-up, 4 runs (168 to 169 atoms): 148 to 309 s each on 16 vCPUs (AMD EPYC, Intel Xeon).", "PBEsol single point without a core hole, in VASP, from a semilocal warm-up (168 atoms): 168 s on 16 vCPUs (AMD EPYC)."]}